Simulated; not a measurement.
{"formula": "Ta3CS3", "space_group": "P2_1/m", "property": "optical response and colour of a metal", "method": {"name": "r²SCAN", "program": "dft", "known_error": "In our tests on 21 metals, its reflectance near 633 nm missed the measured one by 4 percentage points in the median, but by 19 to 28 in copper, TiN and AuAl₂, and in an earlier test by 38 in VN."}, "notes": ["The spectrum is that of independent particles, without local fields or spin–orbit coupling. The free electrons' damping isn't calculated, but taken as 0.1 eV. The transitions between bands are smeared by 0.1 eV, and their lifetimes, which would smooth peaks and dips, are left out.", "A reflectance is a flat surface's at normal incidence, and the colour is that of its mirror reflection in daylight. They and ε are means over polarisations. The film is free-standing and has that mean ε, and the sunlight is AM1.5G. The sphere is far smaller than the wavelength, and a value for a range is a mean over photon energy.", "The lowest plasmon is taken as the first energy at which ε₁ rises through zero with an ε₂ under 2, or under 5 if that zero is sharp. The strongest peak of energy loss can lie far higher. Over 8 eV ε₁ often grazes zero, so the plasmon can be many eV wide, and another zero could have counted. Its energy hasn't been tested against measurement."], "caution": "Some of these results are doubtful; see the notes after them.", "structure": {"cell": {"a": 7.015, "b": 3.327, "c": 9.716, "beta": 90.5}, "sites": [["Ta", "2e", 0.0848, 0.25, 0.3851], ["Ta", "2e", 0.1342, 0.25, 0.8378], ["Ta", "2e", 0.6801, 0.25, 0.3666], ["C", "2e", 0.1178, 0.25, 0.6097], ["S", "2e", 0.1225, 0.25, 0.1237], ["S", "2e", 0.6168, 0.25, 0.1207], ["S", "2e", 0.619, 0.25, 0.6232]], "relaxed_in": "r²SCAN", "starting_structure": "a calculated one from the Alexandria database"}, "values": {"unscreened_plasma_energy_of_free_electrons_eV": 2.97, "least_unscreened_plasma_energy_over_polarisations_eV": 1.17, "polarisation_of_plasmon_and_onset": "in the direction in which the crystal conducts best", "lowest_plasmon_eV": 22.47, "interband_onset_eV": null, "reflectance_percent": {"450 nm": 47, "550 nm": 50, "633 nm": 48, "650 nm": 48}, "permittivity_at_633_nm": {"ε1": 9.8, "ε2": 19}, "interband_ε2": {"0.5 eV": 15, "0.75 eV": 12, "1 eV": 13, "1.25 eV": 16, "1.5 eV": 13, "2 eV": 19, "3 eV": 9.2, "5 eV": 8.0}, "colour_CIELAB": {"L*": 76, "a*": -4, "b*": 3, "C*": 5}, "sunlight_absorbed_by_an_opaque_piece_percent": 52, "daylight_through_a_10_nm_film_percent": 25, "width_of_hyperbolic_range_eV": 0.64, "absorption_of_a_small_sphere_in_water_um2_per_um3": {"400 to 700 nm": 16, "700 to 1350 nm": 5.1}, "mean_interband_ε2_from_800_to_2500_nm": 14}, "ground_state": {"method": "r²SCAN", "program": "dft", "energy_above_hull_meV_per_atom": 60, "magnetic_order": "none"}, "notes_on_the_results": {"notes": ["The free electrons' plasma energy is 2.97 eV (4.8 along b, 1.3 at 17° from a and 1.2 at 16° from c). The plasmon is given for light polarised in the direction in which the crystal conducts best. That polarisation's ε₁ first rises through zero at 1.45 eV, but with an ε₂ of 14 that is too damped to count as a plasmon. The lowest zero that is sharp, or has little loss, is the plasmon at 22.47 eV.", "Up to 8 eV, the mean ε₂ of the transitions between bands has local peaks of 19 at 2.0 eV and 9.9 at 6.2 eV. For light polarised in the direction in which the crystal conducts best, the ε₂ of the transitions between bands is already over 1 at 0.3 eV, the lowest energy that is looked at, so no onset is given. A clear window, in which it stays under 1 just above the plasmon, is looked for only where the plasmon lies under 5 eV.", "At 633 nm, by axis, ε is 3.9 + 17i along b, 12 + 27i at 45° from c and 14 + 13i at 44° from a. Depending on the polarisation, the reflectance runs from 42 to 55%, a contrast of 13 points.", "Between 0.5 and 5 eV, a small sphere of it in water absorbs with its most prominent peak at 3.00 eV, where its cross-section for each volume is 31 μm² per μm³ and ε is −0.36 + 6.4i for the polarisation that absorbs most. The sphere's plasmon needs ε₁ near −3.5 and a small ε₂.", "From 0.34 eV to 0.98 eV the crystal is hyperbolic: ε₁ is negative for one polarisation and positive for another, and in both larger in size than ε₂. The loss matters least at 0.53 eV, where ε is −83 + 35i along b and 15 + 6.1i at 39° from a. Its lower end is set by the positive ε₁, and just beyond it ε is 20 + 21i at 37° from c. Its upper end is set by the negative ε₁, and just beyond it ε is −12 + 13i along b.", "Its free electrons move almost only along one direction. Such a metal often opens a gap by a Peierls distortion, which needs a larger cell or less symmetry than the relaxation allows."]}, "run_times": {"this_property": ["r²SCAN single point with independent-particle optics (14 atoms, 264 k-points, 132-point k-mesh for the optics, 160 bands, k·p interpolation between the k-points): 54 s on 16 vCPUs (AMD EPYC)."]}}